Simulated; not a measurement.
{"formula": "KCo(HCO2)3", "space_group": "C2/c", "property": "band gap", "method": {"name": "HSE06, without phonons or spin–orbit coupling", "program": "dft", "known_error": "In our tests on 44 magnetic insulators of 3d metals, HSE06 missed the measured gap, mostly an edge of absorption, by 0.7 eV on average, and was usually too wide."}, "notes": ["The least direct gap is taken within one spin.", "Excitations within a partly filled d shell can absorb light far below this gap.", "Coordinates of k are in the reciprocal axes of the conventional cell.", "The remaining notes are on the crystal's structure and ground state.", "r²SCAN+U can choose the wrong magnetic order, or give one to a crystal that really has none."], "caution": "The crystal's structure or ground state is in some doubt; see the notes after the results.", "structure": {"cell": {"a": 10.752, "b": 8.982, "c": 6.819, "beta": 94.53}, "sites": [["K", "4e", 0, 0.1019, 0.25], ["Co", "4c", 0.25, 0.25, 0], ["H", "4e", 0, 0.6206, 0.25], ["H", "8f", 0.1179, 0.4492, 0.4789], ["C", "4e", 0, 0.7434, 0.25], ["C", "8f", 0.1794, 0.4442, 0.3567], ["O", "8f", 0.07, 0.1912, 0.8785], ["O", "8f", 0.1653, 0.3336, 0.2451], ["O", "8f", 0.2452, 0.9503, 0.6585]], "relaxed_in": "r²SCAN+U (U = 2.3 eV on Co)", "starting_structure": "a measured one from the Crystallography Open Database"}, "values": {"band_gap_eV": 4.67, "gap_type": "indirect, but nearly direct", "valence_top_at": "Γ", "conduction_bottom_at": "zone-boundary point k = (0.5, 0.5, −0.5)", "least_direct_gap_eV": 4.68, "least_direct_gap_at": "zone-boundary point k = (0.5, 0.5, −0.5)", "sizes_of_the_largest_moments_within_atomic_spheres_μB": {"Co": 2.67}}, "ground_state": {"method": "r²SCAN+U", "program": "dft", "energy_above_hull_meV_per_atom": 117, "band_gap_eV": 3.64, "magnetic_order": "ferromagnetic", "kind_of_order_is_decided_in_this_method": false}, "notes_on_the_results": {"notes": ["Both edges belong to the minority spin.", "The remaining notes are on the crystal's structure and ground state.", "The lowest calculated mixture of competing phases rests on the fitted energy of Co, with which that metal's compounds are usually off by 0.1 eV for each of its atoms, and seldom by over 0.3. Alloys and other metal-rich compounds of Co are left out in r²SCAN+U, and one of them might lower the mixture.", "The magnetic order is undecided, since the lowest states are too close to rank with confidence.", "The gap depends on the order: in r²SCAN+U and on the same k-points, another state, with opposed spins and no net moment, has a gap that is 0.14 eV wider."]}, "run_times": {"this_property": ["HSE06 single point with band energies (28 atoms, 18 k-points, bands at 4 k-points, spin-polarised): 37 s on 16 vCPUs (AMD EPYC)."]}}